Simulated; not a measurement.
{"film": "amorphous In₂O₃", "defect": "one Cl in place of an O", "series": "Cl atoms in place of O in amorphous In₂O₃, from site to site", "method": "Plane-wave PAW DFT in our DFT code, at the one k-point (¼, ¼, ¼) and at the film's own fixed lattice. r²SCAN found the structures, with the middle of a smooth cutoff at 330 eV in the searches and then at 540 eV. HSE06, DD-PBE0 and HISS are single points at those structures, at 510 eV. DD-PBE0 has 1/ε∞ = 0.243 of exact exchange, by the film's calculated ε∞, and HISS is a double range-separated hybrid. An even number of electrons was relaxed without spin, and then tested for a lower magnetic state in r²SCAN, but not in the hybrids. \"HSE06, relaxed\" is no single point, but has each structure converged again in HSE06. At each charge DFT relaxed starting structures about the site. Where a first round of those gave a form of the wanted sort, with an even number of electrons, a learned potential proposed more. The lowest form of that sort was taken, which needn't be the lowest in the cell. Where hops were searched, it then settled, step by step, into any lower minimum that it reaches with its charge kept, either over less than 0.2 eV or, if that minimum is no hop away, by a way no higher than its lowest hop. The film wasn't annealed about it. At +1 it's the ion Cl⁻ at the chosen O's site, or within 2.5 Å of it. At −1, r²SCAN searched for a form that traps two further electrons on metals, of which one lies within 4.2 Å of that site or of the ion. Where there is none, or the level (+1/−1) lies over the conduction edge, it's a shallow donor as far as this search shows, and any such trap is at most metastable. Its starts had the ion at or beside its site, so that form and level are for an ion that has had no time to diffuse away. Parting into a neutral vacancy and a distant ion is often lower, and is estimated apart, where both were calculated. That adds the vacancy's formation energy to that of the added ion that is its cell's lowest in r²SCAN, with no interaction or barrier. Charge 0 wasn't searched, since all three traps of one electron that we tested gave it to the band in a larger cell. A formation energy has the Fermi level at the same method's conduction edge, counts Cl from ½Cl₂ and O from ½O₂ at rest, and has Kumagai and Oba's correction for a charge's images. A level (q/q′) is the Fermi level at which those charges' lowest forms tie. Unless they say otherwise, levels are counted from the same method's conduction edge in the perfect cell, with its atoms at rest, so a positive one is in the band. The valence edge is that cell's highest filled level, and a level under it means that the holes would rather be in the band. Two charges' forms may lie at different places, and what is calculated from both then includes the energy of that move. The edges are from a 2×2×2 mesh through Γ. Electrons that spread over more than a quarter of the atoms are the band's, and give no value. Atoms' charges and spins, lengths and harmonic wavenumbers are r²SCAN's, the last with all but the defect's own atoms held. A free energy adds the ideal gases, those atoms' modes and an O₂'s spin states, less the chosen O's three modes for each O of the film that those atoms include or replace, and no other change in the film's vibrations or edges. To see whether the glass itself had relaxed, each of r²SCAN's forms was undone and relaxed, which can miss a gain. A form one hop away wasn't, and may include one. It's the end of a hop that was recorded, and others may end lower. In, Ga and Zn count as bonded to O, F or N within 2.65, 2.35 and 2.5 Å, and to Cl within 0.35 more. Two anions are bonded within 2.1 Å, or 2.3 with Cl. A metal's count of O leaves out an added O₂. Its bond to O is broken or made if it passes that length by 0.15 Å on both sides. Coordinates are in Å from the middle of the defect's anions, or from the O that has most of a lone hole, as are a form's distances to the chosen site and to other forms. The film's change leaves out any atom that is added or taken out, with its bonds.", "film's_making": "The film is modelled by 7 cubic, periodic and stoichiometric cells of 180 atoms, with no surface and no hydrogen of their own. A learned potential cooled each from a melt, at 30 K/ps from 1,900 to 700 K, at no pressure. Most compositions were cooled more slowly, but those like this one then tend to crystallise. 5 more of this film's cells were dropped for beginning to crystallise. r²SCAN relaxed the cells to zero pressure, though a cube keeps a shear stress of about 1 GPa, and aged them: it put a vacancy (neutral, and +2) or a proton at each O, or a hydride beside each metal atom, relaxed, undid that and relaxed again, and kept any form that was over 0.04 eV lower with no O–O or metal–metal bond. A wider search can still find lower ones. A sputtered or ALD film isn't made so, and its structure may differ.", "known_errors": "At 30 sites of ten such defects in three compositions, r²SCAN's search was repeated with up to twice the starts and other random shakes. Of their 55 forms, 51 kept their energy within 0.05 eV. The other four differed by 0.3 to 0.5 eV (20 to 35% of r²SCAN's mean gap), two each way, so a search can miss a lower form. The two that fell were among the five traps beside F or Cl, so the level (+1/−1) may well be too high, there by 0.15 eV. In cells four times as large, relaxed again in r²SCAN at the lower cutoff and with no new search, 55 formation energies moved by 0.13 eV, and 39 levels by 0.12 (root mean squares; both about 9% of that gap). Those of charged added O, of two holes and of two trapped electrons moved by up to 0.5. At the same structures, 16 r²SCAN levels differed in VASP by 0.04 eV, and 47 formation energies by 0.08 (root mean squares; 3 and 6% of that gap). At 15 sites this defect's formation energy at +1 was higher there, by 0.13 eV (9%) on average, for a reason that we haven't traced. From each method's conduction edge, 27 two-electron levels of added O, and of N, F or Cl in an O's place, lay on average 0.60 eV higher in r²SCAN than in the RPA with G₀W₀'s edge, and 0.42 higher in HSE06 (20 and 14% of G₀W₀'s gap). DD-PBE0's and HISS's differed from the RPA's by 2 and 4% of it (root mean squares).", "lab_check": "No energy or level of this defect in an amorphous film was compared with a measurement, so those and their trends with composition are unchecked. In crystals, the enthalpies of making ZnCl₂, GaCl₃ and InCl₃ from their metals' oxides and Cl₂, with O₂ given off, were compared with measured ones, at 298 K and with r²SCAN's harmonic modes. HSE06's were 0.06 eV off for each Cl (a root mean square; 25% of these small enthalpies), within our bar of 0.2 eV, r²SCAN's 28%, DD-PBE0's 24% and HISS's 9%. HSE06's changes between metals were off by 12% of the measured changes, within our bar of 50%. None has dispersion, which would lower these open crystals, so errors may cancel there. HSE06's gap of amorphous InGaZnO₄ is 21% under measured ones, and DD-PBE0's and HISS's are 8 to 9% over.", "cell": {"atoms": "In72 O108", "side_Å": 13.55, "film's_density_g/cm³": 6.77}, "site": "cell 2, site 152 (In4), an O that was chosen at random, apart from its cell's others", "that_O_in_the_perfect_film": {"its_metals_(and_how_many_O_each_has)": "In at 2.12 Å (6 O), In at 2.15 Å (5 O), In at 2.17 Å (5 O), In at 2.47 Å (5 O)", "Bader_charge_e": -1.29, "electron's_potential_energy_over_the_mean_at_O_eV": -0.19, "atoms_within_3.5_Å_of_it_xyz": "O 0.00 0.00 0.00; In 0.69 -1.95 0.46; In 1.27 1.74 0.08; In -1.09 -0.58 -1.78; In -1.23 0.87 1.96; O -2.53 -0.29 0.95; O 0.62 1.70 2.16; O 2.20 -1.61 -1.12; O -0.72 -2.67 -1.49; O -0.79 -2.51 1.81; O -2.15 1.17 -2.09; O -0.27 3.21 -0.09; O 0.40 -0.39 -3.20; O 1.96 1.84 -1.87; O 3.21 1.11 0.62; O 2.49 -1.79 1.68"}, "cell's_gap_eV": {"r²SCAN": 1.09, "HSE06": 2.04, "DD-PBE0": 2.66, "HISS": 2.96, "HSE06, relaxed": 2.1}, "calculated_static_permittivity_in_the_correction": 15.9, "charges": [{"charge": "+1", "starting_structures": "25", "it_is": "a chloride ion", "its_anions": [{"atom": "Cl", "its_metals_(and_how_many_O_each_has)": "In at 2.48 Å (5 O), In at 2.72 Å (5 O), In at 2.73 Å (5 O), In at 2.74 Å (4 O)", "Bader_charge_e": -0.64}], "from_the_chosen_site_Å": 0.33, "film's_change": {"furthest_move": "In by 0.76 Å", "move_over_0.5_Å": "2 In", "bonds_made": "2 In–O"}, "atoms_within_3.5_Å_xyz": "Cl 0.00 0.00 0.00; In 0.59 -2.33 0.59; In -1.48 -0.97 -2.07; In 1.60 2.17 0.42; In -1.29 0.79 2.29; O -2.53 -0.43 1.20; O 0.58 1.64 2.35; O 2.12 -1.90 -0.90; O 0.35 -0.53 -3.00; O 1.99 1.74 -1.59; O -0.34 3.07 0.15; O -2.30 0.93 -1.88; O -0.90 -2.89 -1.35; In 2.35 -0.26 -2.41; O 3.23 0.96 0.91; O -0.85 -2.72 2.01", "its_own_atoms'_wavenumbers_cm⁻¹": [272, 215, 207], "formation_energy_eV": {"r²SCAN": 0.82, "HSE06": 1.03, "DD-PBE0": 1.3, "HISS": 1.44, "HSE06, relaxed": 1.02}, "of_which_the_images'_correction_in_r²SCAN_eV": 0.06, "to_add_for_a_free_energy_eV": {"against": "1 bar of Cl₂ and 0.2 bar of O₂", "100 °C": -0.03}}, {"charge": "−1", "starting_structures": "36, of which 36 shared their charge with a band, or had no bond to hold it", "no_form": "r²SCAN found none here, and the hybrids weren't tried."}], "levels_from_the_conduction_edge_eV": "None was found: in r²SCAN no form kept further electrons at the defect, so there it's probably a shallow donor.", "formation_energy_of_this_site's_bare_vacancy,_before_any_settling_elsewhere,_by_charge_eV": {"+2": {"r²SCAN": 2.24, "HSE06": 2.29, "DD-PBE0": 2.86, "HISS": 3.4, "HSE06, relaxed": 2.33}, "0": {"r²SCAN": 3.32, "HSE06": 3.08, "DD-PBE0": 3.09, "HISS": 3.58, "HSE06, relaxed": 3.06}}, "energy_of_filling_it_from_½Cl₂,_with_electrons_at_the_conduction_edge_eV": {"from charge 0 to +1": {"r²SCAN": -2.5, "HSE06": -2.05, "DD-PBE0": -1.79, "HISS": -2.14, "HSE06, relaxed": -2.04}, "from charge +2 to +1": {"r²SCAN": -1.41, "HSE06": -1.27, "DD-PBE0": -1.56, "HISS": -1.96, "HSE06, relaxed": -1.31}}, "if_it_parts_into_that_vacancy_and_a_distant_ion": {"added_ions_compared_in_this_cell": 1, "formation_energy_of_the_lowest_at_−1_eV": {"r²SCAN": -1.32, "HSE06": -1.06, "DD-PBE0": -1.34, "HISS": -1.63, "HSE06, relaxed": -1.15}, "its_sum_with_the_neutral_vacancy's_eV": {"r²SCAN": 2.0, "HSE06": 2.02, "DD-PBE0": 1.75, "HISS": 1.95, "HSE06, relaxed": 1.91}, "level_(+1/−1)_with_that_sum,_from_the_conduction_edge_eV": {"r²SCAN": 0.59, "HSE06": 0.5, "DD-PBE0": 0.22, "HISS": 0.25, "HSE06, relaxed": 0.45}, "note": "The bare vacancy is shallow in r²SCAN, so the band may take its electrons."}, "note_on_the_runs": "A run of rough relaxations has up to four, with the time of all and the steps of the longest.", "run_times": ["rough r²SCAN relaxations of a search, in our DFT code, 18 runs (180 atoms): 145 to 1,347 s each on 4 vCPUs (AMD EPYC, Intel Xeon).", "relaxations with a learned potential, and not DFT (180 atoms): 8 s on one shared H100.", "r²SCAN relaxation and single point, in our DFT code, 2 runs (180 atoms): 180 to 664 s each on 8 vCPUs (AMD EPYC, Intel Xeon).", "single points in HSE06, DD-PBE0, HISS, with the search for lower states, in our DFT code (180 atoms): 42 s on one H100.", "HSE06 relaxation and single point, in our DFT code (180 atoms): 27 s on one H100.", "r²SCAN force constants by finite differences, in our DFT code, 2 runs (180 atoms): 327 to 510 s each on 8 vCPUs (AMD EPYC, Intel Xeon).", "the molecule Cl₂ in each method, with its modes, in our DFT code (2 atoms): 307 s on 8 vCPUs (Intel Xeon).", "the molecule O₂ in each method, in our DFT code (2 atoms): 53 s on one H200.", "rough r²SCAN relaxations of a search, in our DFT code (180 atoms): 54 s on 8 vCPUs (AMD EPYC).", "single points in HSE06, DD-PBE0, HISS, with the search for lower states, in our DFT code (180 atoms): 42 s on one H200.", "HSE06 relaxation and single point, in our DFT code (180 atoms): 24 s on one H200.", "single points in r²SCAN, HSE06, DD-PBE0, HISS, with the search for lower states, in our DFT code (180 atoms): 145 s on one H200.", "single points in HSE06, with the search for lower states, in our DFT code (180 atoms): 43 s on one H200."]}